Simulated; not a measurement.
{"film": "amorphous In–Ga–Zn oxide (In:Ga:Zn = 1:3:6)", "defect": "one added H", "method": "Plane-wave PAW DFT in VASP 6.6.1, with the potentials In_d, Ga_d_GW, Zn, O and H, at 450 eV, in a periodic amorphous cell of about 72 metal atoms, made self-consistent at the one k-point (¼, ¼, ¼). Each run begins with a rough one in PBEsol, which in a charged cell gives a BRMIX warning, as it starts from neutral atoms. Every run is a single point at a structure that r²SCAN relaxed in our DFT code, in a cell that a learned potential had quenched. A defect's structure is a minimum from a search about one site. It needn't be the lowest there, nor its charge the stable one. The cell has one defect for about 100 O, and a uniform background cancels any charge. Its O are matched to the perfect film's by the least movement, which also names any vacant site, and a distance from the defect is from the nearest of that site and its H. r²SCAN and LAK are meta-GGAs, and HSE06 is a screened hybrid. A hyperfine coupling, as ESR or ENDOR sees it, is between the cell's one unpaired electron and a nucleus, with the atoms at rest, scalar relativity and no spin–orbit coupling. It has an isotropic (Fermi contact) part and a dipolar one, and its principal values include both. The core's polarisation is included for O, and left out for the metals. The nuclear g-factors are 5.586 for ¹H, −0.758 for ¹⁷O, 1.231 for ¹¹⁵In, 1.344 for ⁶⁹Ga and 0.350 for ⁶⁷Zn, from PySCF's table. An atom's spin is that within its own sphere, so the atoms' spins add up to less than one, and H's small sphere holds only about 37% of a neutral H atom's. The spread is the share of the atoms over which the spin lies, by the participation ratio of their spins' sizes. The pattern's standard deviation is that in field of all the ESR lines together, resolved splittings included, from the couplings of all the cell's In, Ga and H, taken as those isotopes, over all directions, at a g of 2 and in a much greater field. It isn't one line's width, and where one nucleus gives most of it, ESR may see separate lines. In, Ga and Zn count as bonded to O within 2.65, 2.35 and 2.5 Å, and to H within 2.45, 2.2 and 2.25, and H to O within 1.3.", "film's_making": "The film is modelled by 8 cubic, periodic and stoichiometric cells of 154 atoms, with no surface and no hydrogen of their own. A learned potential cooled each from a melt, at 10 K/ps from 1,900 to 700 K, at no pressure. r²SCAN relaxed the cells to zero pressure, though a cube keeps a shear stress of about 1 GPa, and aged them: it put a vacancy (neutral, and +2) or a proton at each O, or a hydride beside each metal atom, relaxed, undid that and relaxed again, and kept any form that was over 0.04 eV lower with no O–O or metal–metal bond. A wider search can still find lower ones. A sputtered or ALD film isn't made so, and its structure may differ.", "known_errors": "Such a form is almost never the stable one, and many sites have none. Of about 2,100, 99% lay over the mean of the two neighbouring charges in HSE06, and a neutral H atom by 1.7 to 3.2 eV. In eight small radicals in r²SCAN, each element's largest principal values were on average within 3% of those of PySCF with all electrons. In another, whose spin lies in a p orbital of O, r²SCAN's isotropic part there was 50% too large, and HSE06's 4%. At a Zn with spin in its d shell, the core's term that is left out can exceed the isotropic coupling. In six defects' cells in r²SCAN, four k-points moved the largest isotropic coupling by at most 3%, though in three the gap closed, so a larger cell, which wasn't tried, might not hold the electron so. LAK's and HSE06's values are at r²SCAN's structure, and would differ at their own. No second code has repeated a film.", "lab_check": "Against the largest principal values at ten nuclei, of interstitial Zn in ZnSe, H in CaF₂, muonium in MgO and the radicals ZnH, GaO and InO, HSE06's median miss was 5%, with eight within 30%, which passes our bars of 15% and three quarters. r²SCAN's was 5%, and LAK's 6%. But the only Ga and In among them, in GaO and InO, were 46 and 68% too small in HSE06, 30 and 44% in r²SCAN, and 10 and 12% in LAK. We found no measured coupling of a vacancy, or in a film.", "series": "Hyperfine couplings: added H atoms in amorphous In–Ga–Zn oxide (In:Ga:Zn = 1:3:6)", "cell": {"name": "cell 2, site 146", "atoms_with_no_defect": "In7 Ga21 Zn42 O84", "side_Å": 12.38, "film's_density_g/cm³": 5.44}, "charge": "0", "hydrogen_is": "H on metal", "about_this_form": ["This form is a minimum in r²SCAN, but not in HSE06. Relaxing it in HSE06 in our DFT code led to another structure, with a move of 1.9 Å and a formation energy about 1.7 eV lower, whose highest electron lies in the conduction band. All values here, HSE06's included, are at r²SCAN's structure."], "electrons": "one fewer than O²⁻, OH⁻, H⁻ and H₂ need, as with a neutral H atom or a hole on O", "spin's_spread": {"r²SCAN": 0.061, "LAK": 0.062, "HSE06": 0.049}, "atom_with_the_most_spin_in_its_sphere": {"r²SCAN": "H 154", "LAK": "H 154", "HSE06": "H 154"}, "nuclei,_which_are_any_H_and_the_atoms_with_the_most_spin_or_contact_density": [{"nucleus": "¹H of atom 154", "neighbours_(and_how_many_O_each_metal_has)": "Zn at 1.71 Å (4 O), Zn at 1.72 Å (4 O); nearest O at 2.43 and 2.46 Å", "spin_in_s,_p_and_d": {"r²SCAN": "0.187 0.001 0.000", "LAK": "0.186 0.001 0.000", "HSE06": "0.225 0.000 0.000"}, "isotropic_coupling_MHz": {"r²SCAN": 730, "LAK": 719, "HSE06": 861}, "principal_values_MHz": {"r²SCAN": [728, 730, 732], "LAK": [717, 719, 721], "HSE06": [859, 861, 864]}}, {"nucleus": "¹⁷O of atom 70", "neighbours_(and_how_many_O_each_metal_has)": "Zn at 1.99 Å (4 O), In at 2.09 Å (5 O), Zn at 2.16 Å (4 O), Zn at 2.16 Å (5 O)", "from_the_defect_Å": 2.43, "in_the_perfect_film": "Zn at 1.99 Å (4 O), Zn at 2.08 Å (4 O), In at 2.11 Å (5 O), Zn at 2.22 Å (5 O)", "moved_from_there_Å": 0.1, "spin_in_s,_p_and_d": {"r²SCAN": "0.004 0.084 0.000", "LAK": "0.005 0.087 0.000", "HSE06": "0.005 0.084 0.000"}, "isotropic_coupling_MHz": {"r²SCAN": -36.5, "LAK": -39.9, "HSE06": -35.9}, "principal_values_MHz": {"r²SCAN": [-20.6, -20.9, -68.0], "LAK": [-24.5, -24.8, -70.4], "HSE06": [-19.8, -20.1, -67.9]}}, {"nucleus": "¹⁷O of atom 146", "neighbours_(and_how_many_O_each_metal_has)": "Ga at 1.80 Å (4 O), Zn at 1.91 Å (4 O), Zn at 2.00 Å (4 O)", "from_the_defect_Å": 2.57, "in_the_perfect_film": "Ga at 1.79 Å (4 O), Zn at 1.90 Å (4 O), Zn at 2.00 Å (4 O)", "moved_from_there_Å": 0.04, "spin_in_s,_p_and_d": {"r²SCAN": "0.002 0.077 0.000", "LAK": "0.002 0.080 0.000", "HSE06": "0.002 0.078 0.000"}, "isotropic_coupling_MHz": {"r²SCAN": -11.7, "HSE06": -9.0}, "principal_values_MHz": {"r²SCAN": [3.3, 3.4, -41.9], "LAK": [-0.5, -0.6, -45.0], "HSE06": [6.3, 6.4, -39.8]}}, {"nucleus": "⁶⁷Zn of atom 64", "neighbours": "O at 1.89, 1.91, 2.12 and 2.15 Å; H at 1.71 Å; nearest metal Ga at 2.85 Å", "from_the_defect_Å": 1.71, "in_the_perfect_film": "O at 1.87, 1.90, 2.10 and 2.14 Å; nearest metal Ga at 2.82 Å", "moved_from_there_Å": 0.09, "spin_in_s,_p_and_d": {"r²SCAN": "-0.012 0.005 0.082", "LAK": "-0.012 0.003 0.088", "HSE06": "-0.013 0.007 0.074"}, "isotropic_coupling_MHz": {"r²SCAN": -55.1, "LAK": -54.9, "HSE06": -60.5}, "principal_values_MHz": {"r²SCAN": [-35.3, -57.8, -72.0], "LAK": [-34.4, -57.4, -72.8], "HSE06": [-40.5, -64.3, -76.6]}}, {"nucleus": "⁶⁷Zn of atom 53", "neighbours": "O at 1.96, 2.00, 2.12 and 2.16 Å; H at 1.72 Å; nearest metal Zn at 3.16 Å", "from_the_defect_Å": 1.72, "in_the_perfect_film": "O at 1.94, 1.99, 2.08 and 2.09 Å; nearest metal Zn at 3.17 Å", "moved_from_there_Å": 0.11, "spin_in_s,_p_and_d": {"r²SCAN": "-0.002 0.019 0.050", "LAK": "-0.002 0.018 0.051", "HSE06": "-0.002 0.022 0.045"}, "isotropic_coupling_MHz": {"r²SCAN": -13.1, "LAK": -12.6, "HSE06": -15.8}, "principal_values_MHz": {"r²SCAN": [4.2, -16.9, -26.7], "LAK": [5.0, -16.3, -26.5], "HSE06": [2.5, -21.1, -28.9]}}, {"nucleus": "⁶⁹Ga of atom 8", "neighbours": "O at 1.80, 1.85, 1.85 and 1.88 Å; nearest metal Zn at 2.94 Å", "from_the_defect_Å": 2.54, "in_the_perfect_film": "O at 1.79, 1.84, 1.84 and 1.88 Å; nearest metal Zn at 2.94 Å", "moved_from_there_Å": 0.02, "spin_in_s,_p_and_d": {"r²SCAN": "-0.002 -0.003 -0.001", "LAK": "-0.002 -0.004 -0.001", "HSE06": "-0.002 -0.003 -0.001"}, "isotropic_coupling_MHz": {"r²SCAN": -28.3, "LAK": -34.7, "HSE06": -29.2}, "principal_values_MHz": {"r²SCAN": [-27.7, -28.3, -28.8], "LAK": [-33.8, -34.7, -35.6], "HSE06": [-28.6, -29.6, -29.6]}}, {"nucleus": "¹¹⁵In of atom 0", "neighbours": "O at 2.08, 2.12, 2.14, 2.14 and 2.20 Å; nearest metal Zn at 3.24 Å", "from_the_defect_Å": 4.13, "in_the_perfect_film": "O at 2.08, 2.12, 2.14, 2.16 and 2.19 Å; nearest metal Zn at 3.17 Å", "moved_from_there_Å": 0.03, "spin_in_s,_p_and_d": {"r²SCAN": "-0.001 0.001 0.001", "LAK": "-0.001 0.001 0.001", "HSE06": "-0.001 0.001 0.001"}, "isotropic_coupling_MHz": {"r²SCAN": -16.3, "LAK": -15.8, "HSE06": -18.3}, "principal_values_MHz": {"r²SCAN": [-13.3, -17.5, -18.1], "LAK": [-12.8, -17.1, -17.6], "HSE06": [-15.4, -19.6, -20.0]}}], "ESR_pattern's_standard_deviation_mT": {"whole": {"r²SCAN": 13.3, "LAK": 13.1, "HSE06": 15.6}, "without_the_nucleus_that_adds_most": {"r²SCAN": 2.5, "LAK": 2.7, "HSE06": 2.7}}, "run_times": ["r²SCAN single point with spin, and hyperfine couplings, in VASP (155 atoms): 1,764 s on 16 vCPUs (AMD EPYC).", "LAK single point with spin, and hyperfine couplings, in VASP (155 atoms): 1,933 s on 16 vCPUs (AMD EPYC).", "HSE06 single point with spin, and hyperfine couplings, in VASP (155 atoms): 2,344 s on 32 vCPUs (Intel Xeon)."]}